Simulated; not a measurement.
{"formula": "Be4Te3Se", "space_group": "P-4m2", "property": "point defect", "of": {"defect": "N on Se's site"}, "method": {"name": "HSE06 supercell at one k-point, with the atoms held where r²SCAN left them after a search in PBEsol, and corrected for its size", "program": "VASP 6.6.1, with our DFT code for the band gap and the permittivities, and pydefect 0.10.1 for the correction"}, "notes": ["Charges from +1 to −1 were calculated, in a supercell of 64 atoms whose images lie 11.1 Å apart. There, at one mean-value k-point, away from Γ, VASP relaxed eight defect structures with PBEsol, and then, with r²SCAN, the best at each charge that the defect held. A relaxation stops, often at its first step in the second functional, once it is predicted to gain under 4 meV more in the first or 8 meV in the second, and that gain is counted. One that runs out of steps may have up to 50 meV left. The size correction (after Kumagai and Oba) uses a static permittivity of 8.1 to 8.2 by axis.", "Only the nearest neighbours are listed, so longer bonds may be left out.", "The remaining notes are on the crystal's structure and ground state.", "The gap in r²SCAN is typically 20 to 30% too narrow, by our tests.", "With spin–orbit coupling a gap in r²SCAN is usually too narrow, so it needn't be nearer the real one than the gap without."], "caution": "Some of these results are doubtful; see the notes after them.", "structure": {"cell": {"a": 3.92, "c": 11.049}, "sites": [["Be", "2g", 0, 0.5, 0.13], ["Be", "2g", 0, 0.5, 0.6103], ["Te", "1a", 0, 0, 0], ["Te", "2f", 0.5, 0.5, 0.2595], ["Se", "1d", 0, 0, 0.5]], "relaxed_in": "r²SCAN", "starting_structure": "a calculated one, made by putting other elements into a structure from the Materials Project or the Crystallography Open Database and relaxing it with the learned potential PET-OMat"}, "values": {"host_band_gap_eV": 2.63, "stable_charges": [0, -1], "transition_levels": [{"charges": "0/-1", "above_valence_band_eV": 0.1, "below_conduction_band_eV": 2.53, "kind": "shallow acceptor"}]}, "ground_state": {"method": "r²SCAN", "program": "our DFT code", "energy_above_hull_meV_per_atom": 28, "magnetic_order": "none"}, "notes_on_the_results": {"notes": ["VASP then ran HSE06 on two of the defect's structures and on the perfect cell, with the atoms held. Those are the states that were stable in r²SCAN or might become so, and the hybrid hasn't tested any other charge. The valence-band top is the perfect cell's highest level, moved by r²SCAN's step from its k-point to the true top, and the gap of 2.6 eV is HSE06's by our DFT code. These values leave out spin–orbit coupling, which narrows the ground state's gap by 0.28 eV.", "As the Fermi level rises through the gap, the defect's charge goes from 0 to −1. (0/−1) is shallow: no deeper state of its hole was found, and a hydrogen-like model with a calculated band mass of 0.48 free-electron masses binds it by roughly 0.098 eV. No positive state was found to be stable in the gap.", "Counting from the valence-band top, the study from r²SCAN's energies, in the same gap, has (0/−1) shallow, about 0.098 eV from the valence-band top by a hydrogen-like model.", "At a charge of −1, it has 4 Be at 1.71 Å, where Se had 4 Be at 2.31 Å.", "In HSE06 some of the charge is in a band at a charge of 0, so that state is left out.", "These further numbers aren't settled. A state at a charge of 0 isn't counted, since some of the charge is in a band. If it is counted, then by HSE06's own states, at 0 and −1, (0/−1) lies 0.17 eV above the valence-band top. The energy of so spread a hole depends on the cell. At its one k-point, the perfect crystal's highest filled level lies 0.20 eV below the valence-band top, and the hole gains up to 0.10 eV by exchange with itself.", "A shallow level's depth isn't the hybrid's own, since the model takes its mass and permittivity from the study in r²SCAN. HSE06 often makes so wide a gap too narrow, by a few tenths of an eV or, in the widest, by over 2 eV, so levels may lie further from one edge or both than is given, and one just inside the true gap may be missed."], "on_the_method": {"known_error": "Only two deep acceptors' levels were checked, which were 0.06 and 0.13 eV deeper than measured."}}, "run_times": {"this_property": ["Our DFT code, r²SCAN single point (8 atoms, 50 k-points): 6 s on 4 vCPUs (AMD EPYC).", "Our DFT code, HSE06 single point with band energies (8 atoms, 50 k-points, bands at 3 k-points): 40 s on 16 vCPUs (AMD EPYC).", "Our DFT code, r²SCAN single point with band energies (8 atoms, 128 k-points, bands at 4 k-points): 10 s on 4 vCPUs (AMD EPYC).", "Our DFT code, r²SCAN DFPT Γ-point phonons, permittivity and Born charges with their ground state (8 atoms, 100 k-points, further k-points of its own for the field's response): 30 s on 16 vCPUs (AMD EPYC).", "pydefect, finite-size charge corrections, 8 runs: 2 to 3 s each on 4 vCPUs (AMD EPYC), summing to 23 s.", "Its runs, timed or not, include those on the perfect crystal, and the semilocal search for the defect's structures."]}}